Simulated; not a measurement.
{"formula": "CoRh3Ir4", "space_group": "C2/m", "property": "altermagnetism and spin splitting", "method": {"name": "r²SCAN", "program": "dft", "known_error": "Its classing of a given order agreed with a second analysis for all 137 antiferromagnets in our tests, so it is as sure as the calculated order and structure."}, "notes": ["In the calculated order, spins are parallel out to 2.69 Å, and opposed in all of the Co–Co pairs at 4.65 Å and in 2/3 at 5.38 Å. The real crystal's pattern can be another.", "The values leave out spin–orbit coupling.", "The remaining notes are on the crystal's structure and ground state.", "r²SCAN puts the magnetic metals Cr, Fe and Co too low in energy beside many of their compounds, so one that has been made can seem unstable, most of all where that element is among its competing phases.", "r²SCAN can give a metal moments that are too large, or that the real one lacks, and can choose the wrong order."], "values": {"is_altermagnet": false, "largest_spin_moment_within_a_sphere_μB": 2.09}, "structure": {"cell": {"a": 17.572, "b": 2.691, "c": 4.653, "beta": 94.96}, "sites": [["Co", "2a", 0, 0, 0], ["Rh", "2d", 0, 0.5, 0.5], ["Rh", "4i", 0.2494, 0, 0.7497], ["Ir", "4i", 0.1236, 0, 0.3728], ["Ir", "4i", 0.3775, 0, 0.1233]], "relaxed_in": "r²SCAN", "starting_structure": "a calculated one from the Alexandria database"}, "ground_state": {"method": "r²SCAN", "program": "dft", "energy_above_hull_meV_per_atom": 20, "magnetic_order": "antiferromagnetic"}, "notes_on_the_results": {"notes": ["It isn't an altermagnet, since a translation takes one spin's atoms to the other's, which makes the two spins' bands the same at every k-point. None of the orders that were searched is one."]}}